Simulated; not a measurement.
{"formula": "C9H9N5O3", "space_group": "Cc", "property": "orbital make-up of the electronic states", "method": {"name": "r²SCAN+rVV10, with Löwdin's projections of the states", "program": "our DFT code", "known_error": "In our tests on 61 crystals, our DFT code and VASP agreed within 0.05 eV on a centre and 1 point on a share nine times in ten, but another choice of orbitals often changes a share by 10 to 60% of itself, and typically moves a centre by 0.1 eV, or by 0.3 for an early metal's d and 0.7 for a metal's p."}, "notes": ["Our DFT code projects the states on free atoms' orbitals, made orthogonal by Löwdin's method, and our own script averages over energy, so counts and shares are approximate.", "A shell's centre is the mean energy of the middle 80% of its filled states, over all its element's atoms, and its marks are the means around their 10% and 90% points. Its count includes its share of the bonds, so a formally empty shell has one too.", "What a shell has below the lowest energy that is counted, as in the 2s bands of N, O and F, is left out, so its count can be short.", "Energies are from the valence-band top, and states are counted down to −12 eV. A shell may have gaps between its marks, so its centre is a mean and needn't be a level. Weight in a distant band can pull a mark far out, and the centre too.", "The shares of the highest filled and the lowest empty state are means over any states that are degenerate with them. Those within 0.3 eV can differ, since a flatter band nearby can outweigh that state.", "The rest of the states lies in shells that aren't named, such as most elements' outer s, or in no orbital, as between the atoms.", "The remaining notes are on the crystal's structure and ground state.", "In a crystal of molecules, the gap in r²SCAN+rVV10 was typically 35 to 45% narrower than by G₀W₀ in our tests."], "structure": {"cell": {"a": 6.706, "b": 20.853, "c": 7.221, "beta": 94.86}, "sites": [["C", "4a", 0, 0.0081, 0], ["C", "4a", 0.0303, 0.3364, 0.6808], ["C", "4a", 0.0664, 0.0548, 0.4909], ["C", "4a", 0.114, 0.3583, 0.1535], ["C", "4a", 0.1459, 0.2562, 0.8475], ["C", "4a", 0.1831, 0.4742, 0.0899], ["C", "4a", 0.2486, 0.4106, 0.0892], ["C", "4a", 0.309, 0.4764, 0.5471], ["C", "4a", 0.4395, 0.3963, 0.0377], ["H", "4a", 0.0264, 0.3781, 0.262], ["H", "4a", 0.0345, 0.4849, 0.1298], ["H", "4a", 0.1914, 0.2991, 0.3506], ["H", "4a", 0.1777, 0.2248, 0.9644], ["H", "4a", 0.2162, 0.0656, 0.4548], ["H", "4a", 0.2651, 0.4266, 0.5522], ["H", "4a", 0.3622, 0.1905, 0.5598], ["H", "4a", 0.4528, 0.1198, 0.1412], ["H", "4a", 0.4912, 0.3471, 0.0419], ["O", "4a", 0.0855, 0.115, 0.9986], ["O", "4a", 0.2262, 0.3055, 0.2206], ["O", "4a", 0.2999, 0.0464, 0.909], ["N", "4a", 0.0409, 0.3119, 0.855], ["N", "4a", 0.1233, 0.2984, 0.5725], ["N", "4a", 0.1365, 0.06, 0.966], ["N", "4a", 0.1971, 0.2475, 0.6784], ["N", "4a", 0.4593, 0.1584, 0.505]], "relaxed_in": "r²SCAN+rVV10", "starting_structure": "a measured one from the Crystallography Open Database"}, "values": {"filled_shells": {"C 2p": {"electrons_per_atom": 2.7, "centre_eV": -4.74, "lower_mark_eV": -9.5, "upper_mark_eV": -0.9}, "H 1s": {"electrons_per_atom": 0.6, "centre_eV": -6.03, "lower_mark_eV": -9.9, "upper_mark_eV": -2.7}, "O 2p": {"electrons_per_atom": 4.5, "centre_eV": -3.36, "lower_mark_eV": -8.1, "upper_mark_eV": -0.8}, "N 2p": {"electrons_per_atom": 3.1, "centre_eV": -4.78, "lower_mark_eV": -9.9, "upper_mark_eV": -0.6}}, "shares_within_0.3_eV_of_the_valence_band_top_percent": {"N 2p": 50, "O 2p": 33, "C 2p": 10, "the rest": 7}, "shares_within_0.3_eV_of_the_conduction_band_bottom_percent": {"O 2p": 42, "C 2p": 28, "N 2p": 27, "H 1s": 1, "the rest": 3}, "shares_of_the_highest_filled_state_percent": {"N 2p": 63, "O 2p": 19, "C 2p": 9, "the rest": 9}, "shares_of_the_lowest_empty_state_percent": {"O 2p": 40, "C 2p": 30, "N 2p": 26, "H 1s": 1, "the rest": 3}}, "ground_state": {"method": "r²SCAN+rVV10", "program": "our DFT code", "energy_above_hull_meV_per_atom": 399, "magnetic_order": "none"}, "run_times": {"this_property": ["Our DFT code, r²SCAN+rVV10 single point with density of states (52 atoms, 4×4×4 k-mesh, 648-point k-mesh for the density of states): 3.5 min on 16 vCPUs (AMD EPYC)."]}}